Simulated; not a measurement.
{"material": "amorphous SiO₂/largely crystalline HfO₂ with an oxide layer of 50% Al and 50% Tm", "family": "dipole layers between amorphous silica and largely crystalline hafnia", "design": {"dopant": "Tm", "codopant": "Al", "share": 50}, "added_cations_1e14_per_cm2": {"Al": 3.63, "Tm": 3.63}, "method": "Learned potentials made this structure. NEP89 quenched the two films, and PET-MAD relaxed them, and then, with every mass set to 25 u, melted the middle of the stack at 5000 K, held it at 3200 K for 4.5 ps, cooled it to 1400 K in 9 ps and then to 100 K, and relaxed it. r²SCAN in our DFT code at 500 eV (PAW, Γ point, dipole correction) then relaxed it for up to 12 steps, towards 0.12 eV/Å. Atoms tagged 0 stayed where the potentials put them, and those tagged 2 moved as one body. The undoped stacks' and crystalline oxides' values were calculated beforehand in our DFT code, with the same PAW files. A threshold shift is the vacuum step of a blank, which is the same stack with a layer of HfO₂, less this stack's. The learned potential is poor for open 4f shells, so it melted Lu in place of Tm, and only the DFT relaxation tells the two apart. There Tm is trivalent, with its 4f electrons held in the core, so their levels are left out of the gap.", "check_against_measurements": "This method missed its check: for six elements, differences between mean shifts were 0.32 V off, where 0.25 was allowed and predicting no change gives 0.44. That supports a large change's direction, and not its size. The other quantities are unchecked. Measured with Al alone, in other stacks: +40 mV for each 10¹⁴/cm² (Suarez-Segovia et al., IEEE Electron Device Letters), and +0.12 V for 0.56 nm of its oxide (Zheng et al., IEEE Transactions on Electron Devices, 2022). No measured shift was compared for Tm.", "limits": "There is no silicon channel, gate metal or fixed charge, and the layer was put at the interface by hand. The potentials have no explicit long-range electrostatics. PET-MAD's energies favour large dipoles more than r²SCAN's do, so it probably exaggerates differences between layers. The slab's free faces can set its gap. The melt's height is fixed by an assumed volume for each oxide, which the added thickness mostly repeats.", "note": "This is one small glass. Its step scatters from glass to glass by 0.6 to 1.2 V, depending on the layer, so only the mean of many is a prediction. A state's shares are as our DFT code divides it among the atoms, and another division would give other shares.", "caution": "Some of these results are doubtful; see the notes after them.", "zero_of_the_shifts": "The blank only adds HfO₂ to HfO₂, which should shift nothing, yet its vacuum step lies 0.26 ± 0.05 V from that of the stack with no layer, for an unknown cause. So the zero of these shifts is unsure by about that much, and those from the blank were mostly more negative than the measured ones. This layer's mean shift is negative from the blank and positive from the stack with no layer, so the calculation doesn't show which way it moves a threshold.", "threshold_shift_of_all_cells_V": {"mean": -0.088, "standard_error": 0.086, "cells": 127, "mean_from_the_stack_with_no_layer": 0.173}, "r2SCAN": {"vacuum_step_hafnia_less_silica_eV": -0.726, "slab_gap_eV": 4.138, "highest_filled_state_shares": {"Si": 0.0, "O": 0.94, "Hf": 0.06, "Al": 0.0, "Tm": 0.0}, "lowest_empty_state_shares": {"Si": 0.0, "O": 0.41, "Hf": 0.58, "Al": 0.0, "Tm": 0.0}, "threshold_shift_V": -1.106, "largest_force_left_eV_per_angstrom": 0.078, "dopants": {"Al": {"effective_coordination_number": 4.39, "oxygen_bond_angstrom": 1.811, "share_of_its_oxygens_on_Si": 0.22, "share_of_its_oxygens_on_Hf": 0.78}, "Tm": {"effective_coordination_number": 6.13, "oxygen_bond_angstrom": 2.262, "share_of_its_oxygens_on_Si": 0.26, "share_of_its_oxygens_on_Hf": 0.83}}, "Si_O_Si_bridges": 42, "oxygens_on_one_Si": 12, "O_O_bonds": 0}, "structure_from_the_learned_potentials": {"cell_angstrom": [10.5, 10.5, 29.0], "elements": "Si O O O O Si O Si O O O O O O O O Si O O O O Si Si O Si Si Si Si O O O O O O O O O Si O O O Si Si O O O Si O Si Si Si Si O O Si O O O O O O O Si Si O O Si Si O Si O O Hf O O O Hf O O Hf O Hf Hf Hf O O O Hf Hf Hf O O O O O O O O O O O Hf O Hf Hf O O O Hf Hf O Hf O Hf O O O O O Hf Hf O O O O O Hf O O O O Hf Hf O Hf O O O O O O O Hf Hf O O Al O O Al Al O O O Tm Tm Al O O O O Tm O Tm", "tags": "11111001100110100000000001110111011111111100100110011011011010110000000121211111112121121212121212212222112111111121222221222111221221112222122211111111111111111111", "positions_angstrom": [[1.429, 8.449, 12.665], [7.551, 4.054, 11.237], [8.859, 0.222, 14.479], [0.808, 7.449, 11.584], [4.191, 0.086, 10.382], [8.188, 0.898, 6.807], [1.486, 5.811, 5.158], [2.793, 0.263, 11.104], [8.98, 6.285, 10.61], [5.612, 6.841, 7.155], [10.018, 4.666, 8.418], [7.788, 1.522, 10.551], [0.402, 4.388, 14.712], [2.063, 1.444, 7.778], [8.835, 9.528, 10.255], [3.98, 1.221, 5.83], [5.26, 0.381, 6.4], [0.76, 6.857, 7.474], [5.217, 0.581, 8.001], [10.128, 4.132, 5.911], [8.543, 2.496, 7.134], [6.962, 6.324, 7.953], [1.515, 7.2, 6.068], [6.756, 0.891, 5.995], [4.861, 9.972, 9.109], [0.048, 6.106, 11.054], [9.145, 0.636, 10.447], [7.264, 2.541, 11.712], [9.312, 0.175, 5.833], [2.995, 1.644, 11.881], [6.663, 6.386, 11.993], [9.254, 0.346, 17.431], [3.102, 7.544, 6.281], [0.233, 9.294, 13.277], [5.703, 2.254, 12.011], [2.608, 9.517, 12.155], [6.251, 9.355, 9.677], [0.158, 2.854, 15.223], [1.657, 0.044, 10.011], [10.138, 1.342, 9.34], [6.665, 5.658, 9.409], [4.313, 1.959, 12.828], [1.259, 4.335, 5.872], [4.125, 8.691, 8.416], [1.14, 5.688, 9.894], [7.865, 5.227, 7.088], [2.407, 1.551, 6.148], [5.331, 7.256, 14.392], [6.403, 7.509, 13.144], [0.943, 5.465, 8.295], [9.067, 4.085, 7.167], [7.728, 9.161, 9.1], [6.818, 2.186, 16.095], [0.387, 9.993, 7.697], [9.466, 1.259, 13.328], [8.204, 2.26, 13.027], [1.448, 0.438, 5.452], [9.899, 0.728, 11.875], [10.365, 5.053, 12.291], [7.754, 7.709, 8.386], [0.362, 1.854, 13.965], [8.077, 10.421, 8.152], [7.478, 5.613, 10.828], [9.843, 5.285, 13.823], [0.643, 8.482, 5.515], [5.111, 9.277, 6.076], [0.287, 9.986, 6.074], [4.492, 8.036, 6.959], [2.027, 2.975, 5.414], [0.948, 0.635, 8.699], [1.867, 4.512, 7.375], [8.375, 4.951, 14.35], [8.497, 9.676, 22.303], [8.694, 2.89, 20.203], [4.616, 9.669, 23.789], [3.622, 8.965, 19.78], [9.296, 1.133, 19.582], [5.543, 8.153, 18.022], [9.002, 4.006, 17.772], [9.423, 8.683, 14.562], [6.961, 10.167, 16.341], [3.724, 9.207, 17.811], [0.662, 0.915, 23.4], [2.178, 6.074, 18.548], [7.382, 0.927, 22.02], [6.858, 5.268, 17.514], [0.875, 8.118, 18.921], [5.913, 0.922, 23.414], [9.598, 7.812, 19.703], [3.254, 6.16, 22.309], [0.243, 8.664, 16.062], [1.807, 9.662, 23.828], [8.735, 6.084, 20.152], [4.616, 6.164, 23.791], [3.174, 6.084, 20.267], [1.808, 6.16, 23.828], [2.904, 7.451, 17.164], [7.061, 6.176, 23.842], [1.811, 2.661, 23.827], [1.501, 4.108, 18.855], [4.666, 4.42, 21.826], [0.664, 7.913, 23.405], [4.662, 0.917, 21.828], [0.663, 4.412, 23.404], [4.658, 4.629, 19.755], [7.809, 7.91, 13.801], [4.619, 2.672, 23.783], [5.886, 6.212, 19.949], [7.511, 4.067, 15.974], [0.49, 9.769, 17.684], [8.605, 8.128, 18.045], [5.535, 1.212, 19.834], [0.592, 5.836, 17.227], [4.182, 9.013, 13.855], [9.909, 0.927, 21.816], [6.177, 3.28, 19.569], [9.913, 7.921, 21.821], [4.666, 7.912, 21.831], [9.866, 9.676, 23.774], [5.913, 4.422, 23.416], [8.499, 6.176, 22.309], [3.89, 5.133, 17.991], [7.384, 7.924, 22.023], [7.062, 2.673, 23.836], [7.059, 9.674, 23.833], [4.657, 0.622, 18.149], [7.73, 4.585, 19.24], [6.132, 9.59, 20.046], [2.135, 0.912, 22.012], [9.867, 6.17, 23.782], [3.738, 2.579, 20.01], [8.497, 2.677, 22.305], [3.252, 9.663, 22.311], [8.886, 9.673, 20.135], [7.188, 9.496, 18.199], [2.234, 10.496, 17.246], [9.911, 4.424, 21.82], [2.14, 7.911, 22.019], [7.384, 4.429, 22.025], [2.136, 4.412, 22.014], [4.312, 9.433, 15.784], [9.87, 2.672, 23.776], [5.915, 7.92, 23.418], [3.252, 2.664, 22.306], [10.269, 6.791, 14.238], [0.671, 0.998, 19.011], [0.234, 4.171, 17.656], [3.903, 3.202, 13.695], [9.116, 2.566, 15.614], [5.213, 8.002, 20.034], [8.184, 1.001, 16.073], [3.212, 5.424, 15.452], [0.933, 2.837, 16.635], [7.318, 0.984, 18.893], [1.577, 6.668, 15.507], [5.076, 0.996, 15.947], [4.007, 3.902, 15.254], [2.427, 7.831, 13.805], [3.74, 2.592, 16.425], [5.605, 8.772, 12.506], [5.671, 4.534, 15.396], [2.502, 2.142, 18.168], [4.534, 0.618, 13.775], [5.026, 6.327, 16.465]]}, "structure_after_r2SCAN": {"cell_angstrom": [10.5, 10.5, 29.0], "elements": "Si O O O O Si O Si O O O O O O O O Si O O O O Si Si O Si Si Si Si O O O O O O O O O Si O O O Si Si O O O Si O Si Si Si Si O O Si O O O O O O O Si Si O O Si Si O Si O O Hf O O O Hf O O Hf O Hf Hf Hf O O O Hf Hf Hf O O O O O O O O O O O Hf O Hf Hf O O O Hf Hf O Hf O Hf O O O O O Hf Hf O O O O O Hf O O O O Hf Hf O Hf O O O O O O O Hf Hf O O Al O O Al Al O O O Tm Tm Al O O O O Tm O Tm", "tags": "11111001100110100000000001110111011111111100100110011011011010110000000121211111112121121212121212212222112111111121222221222111221221112222122211111111111111111111", "positions_angstrom": [[1.547, 8.459, 12.698], [7.562, 4.094, 11.297], [9.006, 0.284, 14.551], [0.903, 7.459, 11.618], [4.208, 0.131, 10.364], [8.188, 0.898, 6.807], [1.486, 5.811, 5.158], [2.832, 0.293, 11.128], [9.054, 6.286, 10.617], [5.612, 6.841, 7.155], [10.018, 4.666, 8.418], [7.817, 1.564, 10.606], [0.554, 4.458, 14.78], [2.063, 1.444, 7.778], [8.829, 9.549, 10.27], [3.98, 1.221, 5.83], [5.26, 0.381, 6.4], [0.76, 6.857, 7.474], [5.217, 0.581, 8.001], [10.128, 4.132, 5.911], [8.543, 2.496, 7.134], [6.962, 6.324, 7.953], [1.515, 7.2, 6.068], [6.756, 0.891, 5.995], [4.861, 9.972, 9.109], [0.117, 6.127, 11.089], [9.155, 0.653, 10.492], [7.304, 2.579, 11.778], [9.312, 0.175, 5.833], [3.059, 1.646, 11.951], [6.778, 6.478, 12.011], [9.458, 0.404, 17.529], [3.102, 7.544, 6.281], [0.373, 9.33, 13.327], [5.751, 2.27, 12.093], [2.702, 9.518, 12.145], [6.25, 9.349, 9.671], [0.313, 2.909, 15.258], [1.686, 0.101, 10.027], [10.133, 1.331, 9.348], [6.712, 5.672, 9.429], [4.363, 1.972, 12.915], [1.259, 4.335, 5.872], [4.125, 8.691, 8.416], [1.167, 5.692, 9.89], [7.865, 5.227, 7.088], [2.407, 1.551, 6.148], [5.478, 7.279, 14.433], [6.543, 7.579, 13.195], [0.943, 5.465, 8.295], [9.067, 4.085, 7.167], [7.734, 9.165, 9.108], [7.002, 2.199, 16.251], [0.387, 9.993, 7.697], [9.542, 1.328, 13.374], [8.266, 2.314, 13.084], [1.448, 0.438, 5.452], [9.918, 0.743, 11.918], [10.434, 5.105, 12.352], [7.754, 7.709, 8.386], [0.454, 1.953, 13.952], [8.077, 10.421, 8.152], [7.54, 5.646, 10.852], [9.969, 5.347, 13.902], [0.643, 8.482, 5.515], [5.111, 9.277, 6.076], [0.287, 9.986, 6.074], [4.492, 8.036, 6.959], [2.027, 2.975, 5.414], [0.948, 0.635, 8.699], [1.867, 4.512, 7.375], [8.517, 5.005, 14.462], [8.718, 9.686, 22.431], [8.908, 2.895, 20.328], [4.837, 9.679, 23.917], [3.814, 8.923, 19.871], [9.497, 1.146, 19.686], [5.75, 8.162, 18.115], [9.217, 3.982, 17.887], [9.576, 8.745, 14.629], [7.169, 10.186, 16.45], [3.92, 9.198, 17.912], [0.884, 0.924, 23.528], [2.388, 6.073, 18.646], [7.603, 0.937, 22.147], [7.052, 5.266, 17.636], [1.056, 8.118, 19.022], [6.135, 0.932, 23.541], [9.795, 7.825, 19.828], [3.475, 6.17, 22.436], [0.413, 8.71, 16.123], [2.029, 9.672, 23.955], [8.941, 6.093, 20.259], [4.838, 6.174, 23.918], [3.329, 6.054, 20.387], [2.03, 6.169, 23.955], [3.085, 7.46, 17.25], [7.283, 6.186, 23.969], [2.033, 2.671, 23.954], [1.724, 4.082, 18.913], [4.888, 4.43, 21.953], [0.886, 7.923, 23.532], [4.884, 0.927, 21.956], [0.885, 4.422, 23.531], [4.868, 4.648, 19.875], [7.955, 7.988, 13.845], [4.841, 2.682, 23.91], [6.059, 6.245, 20.094], [7.67, 4.082, 16.082], [0.663, 9.765, 17.78], [8.841, 8.179, 18.156], [5.726, 1.232, 19.942], [0.792, 5.834, 17.33], [4.304, 9.034, 13.936], [10.13, 0.936, 21.944], [6.384, 3.295, 19.686], [10.135, 7.931, 21.948], [4.888, 7.922, 21.959], [10.088, 9.686, 23.902], [6.134, 4.432, 23.543], [8.721, 6.186, 22.436], [4.116, 5.176, 18.106], [7.606, 7.934, 22.151], [7.284, 2.683, 23.963], [7.28, 9.683, 23.96], [4.837, 0.63, 18.255], [7.964, 4.572, 19.353], [6.32, 9.605, 20.159], [2.357, 0.922, 22.14], [10.089, 6.18, 23.91], [3.948, 2.585, 20.12], [8.719, 2.686, 22.432], [3.474, 9.673, 22.438], [9.097, 9.689, 20.257], [7.382, 9.512, 18.312], [2.416, 10.468, 17.352], [10.132, 4.434, 21.947], [2.361, 7.921, 22.146], [7.605, 4.439, 22.152], [2.357, 4.422, 22.141], [4.497, 9.417, 15.863], [10.091, 2.682, 23.904], [6.136, 7.929, 23.545], [3.473, 2.674, 22.433], [10.41, 6.851, 14.308], [0.875, 0.996, 19.11], [0.443, 4.165, 17.731], [3.966, 3.221, 13.785], [9.278, 2.614, 15.674], [5.413, 8.011, 20.157], [8.379, 1.036, 16.184], [3.379, 5.442, 15.561], [1.119, 2.846, 16.656], [7.514, 0.993, 19.013], [1.73, 6.698, 15.593], [5.259, 0.996, 16.047], [4.158, 3.913, 15.347], [2.555, 7.847, 13.837], [3.929, 2.602, 16.518], [5.736, 8.857, 12.588], [5.833, 4.529, 15.484], [2.692, 2.12, 18.267], [4.597, 0.642, 13.869], [5.213, 6.348, 16.555]]}, "notes_on_the_results": {"known_limit": "Where our DFT code holds a lanthanide's 4f shell in the core, it uses pslibrary's PAW files with an added f projector. That projector was set by agreement with VASP, so a repeat in VASP isn't wholly independent. "}, "run_times": ["melt and quench of 2 cells with the learned potential PET-MAD, 64 runs (164 atoms): 3,037 to 5,929 s each on 4 vCPUs (AMD EPYC, Intel Xeon).", "r²SCAN relaxation in our DFT code, 127 runs (164 atoms): 94 to 840 s each on 16 vCPUs (AMD EPYC, Intel Xeon).", "HSE06 single point in our DFT code, 4 runs (164 atoms): 530 to 1,198 s each on 16 vCPUs (AMD EPYC, Intel Xeon)."]}